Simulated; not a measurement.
{"material": "amorphous Nb₀.₈Sn₀.₂O₁.₇₅N₀.₄₄ on 4H-SiC", "family": "amorphous insulators on GaN and silicon carbide", "design": {"channel": "4H-SiC", "host": "Nb", "guest": "Sn", "share": 0.2, "nitrogen": 0.2}, "what": "one periodic stack of amorphous Nb₀.₈Sn₀.₂O₁.₇₅N₀.₄₄ and 4H-SiC(0001), with two interfaces", "formula": "Nb24Sn6C120H24N16O60Si120", "method": "Quenched from the melt with the learned potential PET-MAD, and partly relaxed in r²SCAN with the channel's inner planes held. The barriers use this stack's line-up, HSE06 edges for the channel, and dielectric-dependent PBE0 edges for the vibrating glass. The channel is two mirrored halves, whose backs are capped with hydrogen and face each other across a gap.", "check_against_measurements": {"summary": "Barriers for holes were compared with 18 photoemission values from three groups, mostly of simple oxides on GaN. A change of insulator within one group's values was 0.63 eV off, against 1.03 eV for predicting no change, but among the metal oxides alone it was hardly better than predicting no change. Barriers for electrons failed the same check (1.6 eV off, no better than no change), and oxynitrides, the interface's own dipole and the other properties are unchecked.", "properties": {"barrier for holes": {"bar": "missed, with an error in a change of 0.63 eV, where 0.5 was allowed and predicting no change gives 1.03", "least_change_taken_as_resolved": "0.65 eV"}}, "failed": {"barrier for electrons": "an error in a change of 1.63 eV, against a bar of 0.50 and 1.60 for predicting no change"}}, "known_limit": "Against 12 measured cases on GaN and SiC, ten of this method's conduction edges were within about 0.8 eV, as often high as low. MgO's was about 3 eV too low, and that of an oxide of Al and Ti 1.5 eV too high. So a change in the barrier for electrons between insulators was no better than predicting none.", "caveats": ["By our own rule, a cell is partly crystallised if its cations' strongest Bragg peak is over half a perfect crystal's. Glassy ones have 0.15 to 0.4 of it, and some lie between.", "The hybrid's gaps of these glasses can miss those of real films by about 2 eV either way. Silica's is 9.9 eV against a measured 8.9 (Afanas'ev and Stesmans, 2000), and MgO's barriers on GaN are 2.3 eV for holes and 0.1 for electrons, against a measured 1.2 and 2.8 (Supardan and colleagues, 2019)."], "quench_ps": 14.1, "partly_crystallised": false, "strongest_bragg_peak_of_the_cations": 0.264, "barriers_ev": {"electrons": -0.983, "holes": 1.628}, "r2scan_gap_at_one_k_point_ev": 0.291, "largest_force_left_ev_angstrom": 0.361, "structure_from_learned_potential": {"lattice_angstrom": [[9.228, 5.328, 0.0], [-9.228, 5.328, 0.0], [0.0, 0.0, 48.319]], "sites_fractional": [["Si", 0.9997, 0.505, 0.5681], ["Si", 0.1715, 0.8393, 0.5673], ["Si", 0.0057, 0.007, 0.5658], ["Si", 0.1648, 0.3346, 0.5671], ["Si", 0.3339, 0.6703, 0.567], ["Si", 0.3351, 0.1749, 0.5681], ["Si", 0.5013, 0.5029, 0.5688], ["Si", 0.6673, 0.8364, 0.5666], ["Si", 0.5022, 0.0058, 0.5683], ["Si", 0.6699, 0.3425, 0.5665], ["Si", 0.8387, 0.6793, 0.5681], ["Si", 0.8321, 0.1662, 0.5682], ["C", 0.1674, 0.6699, 0.5539], ["C", 0.3365, 0.0066, 0.5548], ["C", 0.1696, 0.1723, 0.5531], ["C", 0.3337, 0.5027, 0.5549], ["C", 0.5004, 0.8376, 0.5544], ["C", 0.5015, 0.3379, 0.5539], ["C", 0.6673, 0.67, 0.5545], ["C", 0.8354, 0.0034, 0.554], ["C", 0.6687, 0.1716, 0.5545], ["C", 0.8364, 0.5091, 0.5543], ["C", 0.0051, 0.8402, 0.5536], ["C", 0.9974, 0.3357, 0.5549], ["Si", 0.1664, 0.667, 0.5152], ["Si", 0.334, 0.0014, 0.5156], ["Si", 0.1675, 0.1676, 0.5148], ["Si", 0.3335, 0.5003, 0.5156], ["Si", 0.4997, 0.834, 0.5153], ["Si", 0.4999, 0.334, 0.5153], ["Si", 0.6665, 0.6666, 0.5155], ["Si", 0.8337, 0.0008, 0.5151], ["Si", 0.667, 0.1675, 0.5155], ["Si", 0.834, 0.5018, 0.5154], ["Si", 0.0008, 0.8341, 0.515], ["Si", 0.999, 0.3336, 0.5156], ["C", 0.1667, 0.5, 0.5021], ["C", 0.3333, 0.8333, 0.5021], ["C", 0.1667, 1.0, 0.5021], ["C", 0.3333, 0.3333, 0.5021], ["C", 0.5, 0.6667, 0.5021], ["C", 0.5, 0.1667, 0.5021], ["C", 0.6667, 0.5, 0.5021], ["C", 0.8333, 0.8333, 0.5021], ["C", 0.6667, 1.0, 0.5021], ["C", 0.8333, 0.3333, 0.5021], ["C", 0.0, 0.6667, 0.5021], ["C", 0.0, 0.1667, 0.5021], ["Si", 0.1667, 0.5, 0.4629], ["Si", 0.3333, 0.8333, 0.4629], ["Si", 0.1667, 1.0, 0.4629], ["Si", 0.3333, 0.3333, 0.4629], ["Si", 0.5, 0.6667, 0.4629], ["Si", 0.5, 0.1667, 0.4629], ["Si", 0.6667, 0.5, 0.4629], ["Si", 0.8333, 0.8333, 0.4629], ["Si", 0.6667, 1.0, 0.4629], ["Si", 0.8333, 0.3333, 0.4629], ["Si", 0.0, 0.6667, 0.4629], ["Si", 0.0, 0.1667, 0.4629], ["C", 0.1667, 0.6667, 0.4499], ["C", 0.3333, 0.0, 0.4499], ["C", 0.1667, 0.1667, 0.4499], ["C", 0.3333, 0.5, 0.4499], ["C", 0.5, 0.8333, 0.4499], ["C", 0.5, 0.3333, 0.4499], ["C", 0.6667, 0.6667, 0.4499], ["C", 0.8333, 0.0, 0.4499], ["C", 0.6667, 0.1667, 0.4499], ["C", 0.8333, 0.5, 0.4499], ["C", 0.0, 0.8333, 0.4499], ["C", 0.0, 0.3333, 0.4499], ["Si", 0.1667, 0.6667, 0.4108], ["Si", 0.3333, 0.0, 0.4108], ["Si", 0.1667, 0.1667, 0.4108], ["Si", 0.3333, 0.5, 0.4108], ["Si", 0.5, 0.8333, 0.4108], ["Si", 0.5, 0.3333, 0.4108], ["Si", 0.6667, 0.6667, 0.4108], ["Si", 0.8333, 0.0, 0.4108], ["Si", 0.6667, 0.1667, 0.4108], ["Si", 0.8333, 0.5, 0.4108], ["Si", 0.0, 0.8333, 0.4108], ["Si", 0.0, 0.3333, 0.4108], ["C", 1.0, 0.5, 0.3979], ["C", 0.1667, 0.8333, 0.3979], ["C", 0.0, 0.0, 0.3979], ["C", 0.1667, 0.3333, 0.3979], ["C", 0.3333, 0.6667, 0.3979], ["C", 0.3333, 0.1667, 0.3979], ["C", 0.5, 0.5, 0.3979], ["C", 0.6667, 0.8333, 0.3979], ["C", 0.5, 1.0, 0.3979], ["C", 0.6667, 0.3333, 0.3979], ["C", 0.8333, 0.6667, 0.3979], ["C", 0.8333, 0.1667, 0.3979], ["Si", 1.0, 0.5, 0.3587], ["Si", 0.1667, 0.8333, 0.3587], ["Si", 0.0, 0.0, 0.3587], ["Si", 0.1667, 0.3333, 0.3587], ["Si", 0.3333, 0.6667, 0.3587], ["Si", 0.3333, 0.1667, 0.3587], ["Si", 0.5, 0.5, 0.3587], ["Si", 0.6667, 0.8333, 0.3587], ["Si", 0.5, 1.0, 0.3587], ["Si", 0.6667, 0.3333, 0.3587], ["Si", 0.8333, 0.6667, 0.3587], ["Si", 0.8333, 0.1667, 0.3587], ["C", 0.1667, 0.6667, 0.3457], ["C", 0.3333, 0.0, 0.3457], ["C", 0.1667, 0.1667, 0.3457], ["C", 0.3333, 0.5, 0.3457], ["C", 0.5, 0.8333, 0.3457], ["C", 0.5, 0.3333, 0.3457], ["C", 0.6667, 0.6667, 0.3457], ["C", 0.8333, 0.0, 0.3457], ["C", 0.6667, 0.1667, 0.3457], ["C", 0.8333, 0.5, 0.3457], ["C", 0.0, 0.8333, 0.3457], ["C", 0.0, 0.3333, 0.3457], ["H", 0.1667, 0.6667, 0.3235], ["H", 0.3333, 0.0, 0.3235], ["H", 0.1667, 0.1667, 0.3235], ["H", 0.3333, 0.5, 0.3235], ["H", 0.5, 0.8333, 0.3235], ["H", 0.5, 0.3333, 0.3235], ["H", 0.6667, 0.6667, 0.3235], ["H", 0.8333, 0.0, 0.3235], ["H", 0.6667, 0.1667, 0.3235], ["H", 0.8333, 0.5, 0.3235], ["H", 0.0, 0.8333, 0.3235], ["H", 0.0, 0.3333, 0.3235], ["Si", 0.0019, 0.5043, 0.0015], ["Si", 0.1675, 0.8378, 0.0012], ["Si", 0.0016, 0.0044, 0.9991], ["Si", 0.1646, 0.3364, 0.9988], ["Si", 0.3367, 0.6693, 0.0005], ["Si", 0.3326, 0.1677, 0.9993], ["Si", 0.5021, 0.5037, 0.0005], ["Si", 0.6678, 0.8375, 1.0], ["Si", 0.5026, 0.0049, 0.9998], ["Si", 0.6675, 0.3366, 0.0004], ["Si", 0.8351, 0.669, 0.0008], ["Si", 0.8353, 0.1706, 0.9992], ["C", 0.1701, 0.671, 0.0132], ["C", 0.3353, 0.0035, 0.0128], ["C", 0.1682, 0.171, 0.0122], ["C", 0.3333, 0.5007, 0.0126], ["C", 0.5017, 0.8377, 0.013], ["C", 0.4989, 0.3346, 0.0126], ["C", 0.6685, 0.6707, 0.013], ["C", 0.8345, 0.003, 0.0125], ["C", 0.6687, 0.1701, 0.0128], ["C", 0.8338, 0.5021, 0.0136], ["C", 0.0002, 0.8368, 0.0132], ["C", 0.0003, 0.3362, 0.0129], ["Si", 0.1675, 0.6675, 0.0523], ["Si", 0.3339, 0.0008, 0.0521], ["Si", 0.1671, 0.1676, 0.0517], ["Si", 0.333, 0.4995, 0.0519], ["Si", 0.5004, 0.8343, 0.0521], ["Si", 0.4993, 0.3332, 0.052], ["Si", 0.6671, 0.6677, 0.0522], ["Si", 0.8336, 0.0004, 0.0518], ["Si", 0.6672, 0.1672, 0.052], ["Si", 0.8332, 0.5001, 0.0525], ["Si", 0.9997, 0.8341, 0.0522], ["Si", 0.9998, 0.3334, 0.052], ["C", 0.1667, 0.5, 0.065], ["C", 0.3333, 0.8333, 0.065], ["C", 0.1667, 1.0, 0.065], ["C", 0.3333, 0.3333, 0.065], ["C", 0.5, 0.6667, 0.065], ["C", 0.5, 0.1667, 0.065], ["C", 0.6667, 0.5, 0.065], ["C", 0.8333, 0.8333, 0.065], ["C", 0.6667, 1.0, 0.065], ["C", 0.8333, 0.3333, 0.065], ["C", 0.0, 0.6667, 0.065], ["C", 0.0, 0.1667, 0.065], ["Si", 0.1667, 0.5, 0.1042], ["Si", 0.3333, 0.8333, 0.1042], ["Si", 0.1667, 1.0, 0.1042], ["Si", 0.3333, 0.3333, 0.1042], ["Si", 0.5, 0.6667, 0.1042], ["Si", 0.5, 0.1667, 0.1042], ["Si", 0.6667, 0.5, 0.1042], ["Si", 0.8333, 0.8333, 0.1042], ["Si", 0.6667, 1.0, 0.1042], ["Si", 0.8333, 0.3333, 0.1042], ["Si", 0.0, 0.6667, 0.1042], ["Si", 0.0, 0.1667, 0.1042], ["C", 0.1667, 0.6667, 0.1173], ["C", 0.3333, 0.0, 0.1173], ["C", 0.1667, 0.1667, 0.1173], ["C", 0.3333, 0.5, 0.1173], ["C", 0.5, 0.8333, 0.1173], ["C", 0.5, 0.3333, 0.1173], ["C", 0.6667, 0.6667, 0.1173], ["C", 0.8333, 0.0, 0.1173], ["C", 0.6667, 0.1667, 0.1173], ["C", 0.8333, 0.5, 0.1173], ["C", 0.0, 0.8333, 0.1173], ["C", 0.0, 0.3333, 0.1173], ["Si", 0.1667, 0.6667, 0.1563], ["Si", 0.3333, 0.0, 0.1563], ["Si", 0.1667, 0.1667, 0.1563], ["Si", 0.3333, 0.5, 0.1563], ["Si", 0.5, 0.8333, 0.1563], ["Si", 0.5, 0.3333, 0.1563], ["Si", 0.6667, 0.6667, 0.1563], ["Si", 0.8333, 0.0, 0.1563], ["Si", 0.6667, 0.1667, 0.1563], ["Si", 0.8333, 0.5, 0.1563], ["Si", 0.0, 0.8333, 0.1563], ["Si", 0.0, 0.3333, 0.1563], ["C", 1.0, 0.5, 0.1692], ["C", 0.1667, 0.8333, 0.1692], ["C", 0.0, 0.0, 0.1692], ["C", 0.1667, 0.3333, 0.1692], ["C", 0.3333, 0.6667, 0.1692], ["C", 0.3333, 0.1667, 0.1692], ["C", 0.5, 0.5, 0.1692], ["C", 0.6667, 0.8333, 0.1692], ["C", 0.5, 1.0, 0.1692], ["C", 0.6667, 0.3333, 0.1692], ["C", 0.8333, 0.6667, 0.1692], ["C", 0.8333, 0.1667, 0.1692], ["Si", 1.0, 0.5, 0.2084], ["Si", 0.1667, 0.8333, 0.2084], ["Si", 0.0, 0.0, 0.2084], ["Si", 0.1667, 0.3333, 0.2084], ["Si", 0.3333, 0.6667, 0.2084], ["Si", 0.3333, 0.1667, 0.2084], ["Si", 0.5, 0.5, 0.2084], ["Si", 0.6667, 0.8333, 0.2084], ["Si", 0.5, 1.0, 0.2084], ["Si", 0.6667, 0.3333, 0.2084], ["Si", 0.8333, 0.6667, 0.2084], ["Si", 0.8333, 0.1667, 0.2084], ["C", 0.1667, 0.6667, 0.2215], ["C", 0.3333, 0.0, 0.2215], ["C", 0.1667, 0.1667, 0.2215], ["C", 0.3333, 0.5, 0.2215], ["C", 0.5, 0.8333, 0.2215], ["C", 0.5, 0.3333, 0.2215], ["C", 0.6667, 0.6667, 0.2215], ["C", 0.8333, 0.0, 0.2215], ["C", 0.6667, 0.1667, 0.2215], ["C", 0.8333, 0.5, 0.2215], ["C", 0.0, 0.8333, 0.2215], ["C", 0.0, 0.3333, 0.2215], ["H", 0.1667, 0.6667, 0.2436], ["H", 0.3333, 0.0, 0.2436], ["H", 0.1667, 0.1667, 0.2436], ["H", 0.3333, 0.5, 0.2436], ["H", 0.5, 0.8333, 0.2436], ["H", 0.5, 0.3333, 0.2436], ["H", 0.6667, 0.6667, 0.2436], ["H", 0.8333, 0.0, 0.2436], ["H", 0.6667, 0.1667, 0.2436], ["H", 0.8333, 0.5, 0.2436], ["H", 0.0, 0.8333, 0.2436], ["H", 0.0, 0.3333, 0.2436], ["O", 0.0213, 0.0154, 0.5996], ["O", 0.0488, 0.844, 0.9183], ["N", 0.9889, 0.3546, 0.9086], ["Sn", 0.4637, 0.3415, 0.6306], ["O", 0.3491, 0.7927, 0.8662], ["O", 0.046, 0.6269, 0.8722], ["Nb", 0.9082, 0.4652, 0.8893], ["O", 0.529, 0.8321, 0.9203], ["O", 0.5313, 0.3382, 0.9222], ["Nb", 0.6772, 0.5063, 0.9399], ["O", 0.1793, 0.6875, 0.9201], ["Sn", 0.6689, 0.1917, 0.6228], ["O", 0.0261, 0.7046, 0.6466], ["O", 0.1426, 0.9252, 0.8605], ["Nb", 0.4754, 0.9971, 0.7364], ["O", 0.8725, 0.9926, 0.7625], ["O", 0.3543, 0.8399, 0.7932], ["O", 0.1442, 0.3151, 0.6002], ["O", 0.5848, 0.139, 0.7112], ["Nb", 0.7447, 0.2666, 0.6865], ["O", 0.2777, 0.3317, 0.6487], ["O", 0.6684, 0.8464, 0.6], ["O", 0.0132, 0.5276, 0.9678], ["O", 0.5416, 0.6475, 0.8629], ["N", 0.5611, 0.6499, 0.7081], ["O", 0.5813, 0.4501, 0.8218], ["Nb", 0.8553, 0.0524, 0.8004], ["O", 0.6411, 0.6398, 0.922], ["Nb", 0.3725, 0.6425, 0.8529], ["O", 0.8365, 0.7483, 0.7238], ["N", 0.1558, 0.1894, 0.9133], ["N", 0.6839, 0.0915, 0.6574], ["O", 0.7945, 0.3802, 0.6525], ["O", 0.5009, 0.5004, 0.602], ["O", 0.3553, 0.1153, 0.8054], ["N", 0.9606, 0.0111, 0.8272], ["Nb", 0.5502, 0.809, 0.6917], ["O", 0.146, 0.3373, 0.9651], ["Nb", 0.1075, 0.1867, 0.6314], ["Nb", 0.1502, 0.0311, 0.9368], ["N", 0.8358, 0.1626, 0.9635], ["N", 0.6776, 0.3566, 0.6019], ["N", 0.003, 0.514, 0.6041], ["O", 0.3555, 0.6675, 0.9668], ["O", 0.8157, 0.6994, 0.8471], ["N", 0.5529, 0.8735, 0.7507], ["O", 0.1952, 0.5731, 0.6556], ["O", 0.0754, 0.8389, 0.8007], ["O", 0.3839, 0.637, 0.8152], ["O", 0.5144, 0.0153, 0.602], ["Nb", 0.0358, 0.6743, 0.9425], ["O", 0.1473, 0.0367, 0.6462], ["O", 0.697, 0.4221, 0.7029], ["O", 0.3503, 0.5105, 0.9168], ["Nb", 0.0066, 0.2344, 0.9347], ["O", 0.3218, 0.6723, 0.6008], ["Nb", 0.1654, 0.6499, 0.6239], ["Sn", 0.8244, 0.5391, 0.6267], ["O", 0.2259, 0.4524, 0.864], ["O", 0.3311, 0.1517, 0.9645], ["O", 0.6561, 0.8384, 0.9656], ["O", 0.4392, 0.3685, 0.8739], ["N", 0.8598, 0.7088, 0.6029], ["O", 0.6365, 0.7122, 0.773], ["O", 0.5203, 0.5211, 0.9665], ["Nb", 0.4876, 0.6695, 0.9395], ["O", 0.5382, 0.1157, 0.7681], ["O", 0.6571, 0.3421, 0.9666], ["N", 0.3339, 0.0211, 0.9147], ["N", 0.3184, 0.5609, 0.7621], ["O", 0.7482, 0.6235, 0.6607], ["Nb", 0.2665, 0.9446, 0.7859], ["O", 0.8165, 0.1457, 0.6027], ["N", 0.0228, 0.0187, 0.9637], ["O", 0.6489, 0.9324, 0.8087], ["Nb", 0.6928, 0.0152, 0.9383], ["N", 0.1793, 0.8421, 0.6033], ["Sn", 0.5847, 0.2258, 0.8061], ["Nb", 0.7152, 0.9462, 0.6342], ["O", 0.8956, 0.2306, 0.8029], ["O", 0.9066, 0.3134, 0.7027], ["Nb", 0.285, 0.3616, 0.8915], ["O", 0.7345, 0.4184, 0.8679], ["Nb", 0.0441, 0.8657, 0.6249], ["Sn", 0.2126, 0.8361, 0.889], ["O", 0.4075, 0.8466, 0.7041], ["O", 0.5136, 0.0184, 0.9655], ["Nb", 0.5129, 0.7824, 0.7861], ["O", 0.7308, 0.9431, 0.7075], ["N", 0.2371, 0.4507, 0.7564], ["O", 0.8481, 0.05, 0.9171], ["O", 0.1581, 0.8405, 0.9671], ["Nb", 0.9934, 0.8617, 0.8349], ["Nb", 0.4856, 0.1485, 0.9361], ["Nb", 0.7108, 0.5994, 0.6973], ["O", 0.5627, 0.7845, 0.6536], ["Nb", 0.7353, 0.8367, 0.7407], ["O", 0.2776, 0.9497, 0.7465], ["Nb", 0.6343, 0.5203, 0.8549], ["Sn", 0.1657, 0.4, 0.681], ["N", 0.8557, 0.5407, 0.92], ["O", 0.6408, 0.1395, 0.9188], ["O", 0.3273, 0.1878, 0.6015], ["O", 0.8374, 0.6559, 0.9667], ["O", 0.8758, 0.9511, 0.6446], ["O", 0.0078, 0.2399, 0.6545]]}, "structure_after_r2scan": {"lattice_angstrom": [[9.228, 5.328, 0.0], [-9.228, 5.328, 0.0], [0.0, 0.0, 48.319]], "sites_fractional": [["Si", 0.9991, 0.5009, 0.5676], ["Si", 0.1694, 0.8357, 0.5676], ["Si", 0.0029, 0.0024, 0.566], ["Si", 0.1646, 0.3325, 0.5662], ["Si", 0.3328, 0.6676, 0.5666], ["Si", 0.3325, 0.1716, 0.568], ["Si", 0.5004, 0.5005, 0.5685], ["Si", 0.6662, 0.8332, 0.5659], ["Si", 0.4999, 0.0018, 0.5678], ["Si", 0.6675, 0.3372, 0.5664], ["Si", 0.836, 0.6735, 0.5682], ["Si", 0.8321, 0.163, 0.5673], ["C", 0.1662, 0.6673, 0.554], ["C", 0.3344, 0.0037, 0.5551], ["C", 0.1672, 0.1683, 0.5532], ["C", 0.3336, 0.5008, 0.5547], ["C", 0.4994, 0.8349, 0.5543], ["C", 0.5, 0.3348, 0.5542], ["C", 0.6665, 0.667, 0.5545], ["C", 0.8343, 0.9999, 0.5538], ["C", 0.6674, 0.168, 0.5544], ["C", 0.8344, 0.5043, 0.5545], ["C", 0.0027, 0.8361, 0.554], ["C", 0.9971, 0.333, 0.5546], ["Si", 0.1661, 0.6666, 0.5151], ["Si", 0.3334, 0.0008, 0.5156], ["Si", 0.1671, 0.1667, 0.5148], ["Si", 0.3336, 0.5001, 0.5154], ["Si", 0.4995, 0.8335, 0.5152], ["Si", 0.4997, 0.3334, 0.5153], ["Si", 0.6665, 0.6662, 0.5154], ["Si", 0.8337, 0.0001, 0.5149], ["Si", 0.6666, 0.1669, 0.5153], ["Si", 0.8336, 0.5011, 0.5154], ["Si", 0.0005, 0.8335, 0.5152], ["Si", 0.999, 0.3332, 0.5153], ["C", 0.1667, 0.5, 0.5021], ["C", 0.3333, 0.8333, 0.5021], ["C", 0.1667, 1.0, 0.5021], ["C", 0.3333, 0.3333, 0.5021], ["C", 0.5, 0.6667, 0.5021], ["C", 0.5, 0.1667, 0.5021], ["C", 0.6667, 0.5, 0.5021], ["C", 0.8333, 0.8333, 0.5021], ["C", 0.6667, 1.0, 0.5021], ["C", 0.8333, 0.3333, 0.5021], ["C", 0.0, 0.6667, 0.5021], ["C", 0.0, 0.1667, 0.5021], ["Si", 0.1667, 0.5, 0.4629], ["Si", 0.3333, 0.8333, 0.4629], ["Si", 0.1667, 1.0, 0.4629], ["Si", 0.3333, 0.3333, 0.4629], ["Si", 0.5, 0.6667, 0.4629], ["Si", 0.5, 0.1667, 0.4629], ["Si", 0.6667, 0.5, 0.4629], ["Si", 0.8333, 0.8333, 0.4629], ["Si", 0.6667, 1.0, 0.4629], ["Si", 0.8333, 0.3333, 0.4629], ["Si", 0.0, 0.6667, 0.4629], ["Si", 0.0, 0.1667, 0.4629], ["C", 0.1667, 0.6667, 0.4499], ["C", 0.3333, 0.0, 0.4499], ["C", 0.1667, 0.1667, 0.4499], ["C", 0.3333, 0.5, 0.4499], ["C", 0.5, 0.8333, 0.4499], ["C", 0.5, 0.3333, 0.4499], ["C", 0.6667, 0.6667, 0.4499], ["C", 0.8333, 0.0, 0.4499], ["C", 0.6667, 0.1667, 0.4499], ["C", 0.8333, 0.5, 0.4499], ["C", 0.0, 0.8333, 0.4499], ["C", 0.0, 0.3333, 0.4499], ["Si", 0.1667, 0.6667, 0.4108], ["Si", 0.3333, 0.0, 0.4108], ["Si", 0.1667, 0.1667, 0.4108], ["Si", 0.3333, 0.5, 0.4108], ["Si", 0.5, 0.8333, 0.4108], ["Si", 0.5, 0.3333, 0.4108], ["Si", 0.6667, 0.6667, 0.4108], ["Si", 0.8333, 0.0, 0.4108], ["Si", 0.6667, 0.1667, 0.4108], ["Si", 0.8333, 0.5, 0.4108], ["Si", 0.0, 0.8333, 0.4108], ["Si", 0.0, 0.3333, 0.4108], ["C", 1.0, 0.5, 0.3979], ["C", 0.1667, 0.8333, 0.3979], ["C", 0.0, 0.0, 0.3979], ["C", 0.1667, 0.3333, 0.3979], ["C", 0.3333, 0.6667, 0.3979], ["C", 0.3333, 0.1667, 0.3979], ["C", 0.5, 0.5, 0.3979], ["C", 0.6667, 0.8333, 0.3979], ["C", 0.5, 1.0, 0.3979], ["C", 0.6667, 0.3333, 0.3979], ["C", 0.8333, 0.6667, 0.3979], ["C", 0.8333, 0.1667, 0.3979], ["Si", 1.0, 0.5, 0.3587], ["Si", 0.1667, 0.8333, 0.3587], ["Si", 0.0, 0.0, 0.3587], ["Si", 0.1667, 0.3333, 0.3587], ["Si", 0.3333, 0.6667, 0.3587], ["Si", 0.3333, 0.1667, 0.3587], ["Si", 0.5, 0.5, 0.3587], ["Si", 0.6667, 0.8333, 0.3587], ["Si", 0.5, 1.0, 0.3587], ["Si", 0.6667, 0.3333, 0.3587], ["Si", 0.8333, 0.6667, 0.3587], ["Si", 0.8333, 0.1667, 0.3587], ["C", 0.1667, 0.6667, 0.3457], ["C", 0.3333, 0.0, 0.3457], ["C", 0.1667, 0.1667, 0.3457], ["C", 0.3333, 0.5, 0.3457], ["C", 0.5, 0.8333, 0.3457], ["C", 0.5, 0.3333, 0.3457], ["C", 0.6667, 0.6667, 0.3457], ["C", 0.8333, 0.0, 0.3457], ["C", 0.6667, 0.1667, 0.3457], ["C", 0.8333, 0.5, 0.3457], ["C", 0.0, 0.8333, 0.3457], ["C", 0.0, 0.3333, 0.3457], ["H", 0.1667, 0.6667, 0.3235], ["H", 0.3333, 0.0, 0.3235], ["H", 0.1667, 0.1667, 0.3235], ["H", 0.3333, 0.5, 0.3235], ["H", 0.5, 0.8333, 0.3235], ["H", 0.5, 0.3333, 0.3235], ["H", 0.6667, 0.6667, 0.3235], ["H", 0.8333, 0.0, 0.3235], ["H", 0.6667, 0.1667, 0.3235], ["H", 0.8333, 0.5, 0.3235], ["H", 0.0, 0.8333, 0.3235], ["H", 0.0, 0.3333, 0.3235], ["Si", 0.0001, 0.5013, 0.0015], ["Si", 0.1653, 0.8336, 0.0009], ["Si", 0.0, 0.0014, 0.9995], ["Si", 0.164, 0.3338, 0.9992], ["Si", 0.3353, 0.6664, 0.0006], ["Si", 0.3314, 0.1638, 0.9994], ["Si", 0.5003, 0.501, 0.0007], ["Si", 0.6665, 0.8348, 0.0001], ["Si", 0.5008, 0.0017, 0.9997], ["Si", 0.6653, 0.3335, 0.0001], ["Si", 0.8327, 0.665, 0.0007], ["Si", 0.8343, 0.1673, 0.9994], ["C", 0.1688, 0.6682, 0.0131], ["C", 0.3334, 0.9996, 0.0128], ["C", 0.1675, 0.1683, 0.0123], ["C", 0.3321, 0.4984, 0.0128], ["C", 0.5004, 0.8352, 0.0129], ["C", 0.4975, 0.332, 0.0125], ["C", 0.6673, 0.6683, 0.013], ["C", 0.8333, 0.0002, 0.0127], ["C", 0.6673, 0.1678, 0.0125], ["C", 0.8319, 0.4989, 0.0136], ["C", 0.9984, 0.8333, 0.013], ["C", 0.9992, 0.3338, 0.0129], ["Si", 0.1674, 0.6671, 0.0523], ["Si", 0.3335, 0.9999, 0.0521], ["Si", 0.1671, 0.1671, 0.0518], ["Si", 0.3327, 0.4991, 0.052], ["Si", 0.5001, 0.8339, 0.0521], ["Si", 0.499, 0.3327, 0.052], ["Si", 0.6671, 0.6673, 0.0522], ["Si", 0.8333, 0.9998, 0.0519], ["Si", 0.6671, 0.1669, 0.0519], ["Si", 0.8327, 0.4993, 0.0524], ["Si", 0.9993, 0.8334, 0.0521], ["Si", 0.9996, 0.333, 0.0521], ["C", 0.1667, 0.5, 0.065], ["C", 0.3333, 0.8333, 0.065], ["C", 0.1667, 1.0, 0.065], ["C", 0.3333, 0.3333, 0.065], ["C", 0.5, 0.6667, 0.065], ["C", 0.5, 0.1667, 0.065], ["C", 0.6667, 0.5, 0.065], ["C", 0.8333, 0.8333, 0.065], ["C", 0.6667, 1.0, 0.065], ["C", 0.8333, 0.3333, 0.065], ["C", 0.0, 0.6667, 0.065], ["C", 0.0, 0.1667, 0.065], ["Si", 0.1667, 0.5, 0.1042], ["Si", 0.3333, 0.8333, 0.1042], ["Si", 0.1667, 1.0, 0.1042], ["Si", 0.3333, 0.3333, 0.1042], ["Si", 0.5, 0.6667, 0.1042], ["Si", 0.5, 0.1667, 0.1042], ["Si", 0.6667, 0.5, 0.1042], ["Si", 0.8333, 0.8333, 0.1042], ["Si", 0.6667, 1.0, 0.1042], ["Si", 0.8333, 0.3333, 0.1042], ["Si", 0.0, 0.6667, 0.1042], ["Si", 0.0, 0.1667, 0.1042], ["C", 0.1667, 0.6667, 0.1173], ["C", 0.3333, 0.0, 0.1173], ["C", 0.1667, 0.1667, 0.1173], ["C", 0.3333, 0.5, 0.1173], ["C", 0.5, 0.8333, 0.1173], ["C", 0.5, 0.3333, 0.1173], ["C", 0.6667, 0.6667, 0.1173], ["C", 0.8333, 0.0, 0.1173], ["C", 0.6667, 0.1667, 0.1173], ["C", 0.8333, 0.5, 0.1173], ["C", 0.0, 0.8333, 0.1173], ["C", 0.0, 0.3333, 0.1173], ["Si", 0.1667, 0.6667, 0.1563], ["Si", 0.3333, 0.0, 0.1563], ["Si", 0.1667, 0.1667, 0.1563], ["Si", 0.3333, 0.5, 0.1563], ["Si", 0.5, 0.8333, 0.1563], ["Si", 0.5, 0.3333, 0.1563], ["Si", 0.6667, 0.6667, 0.1563], ["Si", 0.8333, 0.0, 0.1563], ["Si", 0.6667, 0.1667, 0.1563], ["Si", 0.8333, 0.5, 0.1563], ["Si", 0.0, 0.8333, 0.1563], ["Si", 0.0, 0.3333, 0.1563], ["C", 1.0, 0.5, 0.1692], ["C", 0.1667, 0.8333, 0.1692], ["C", 0.0, 0.0, 0.1692], ["C", 0.1667, 0.3333, 0.1692], ["C", 0.3333, 0.6667, 0.1692], ["C", 0.3333, 0.1667, 0.1692], ["C", 0.5, 0.5, 0.1692], ["C", 0.6667, 0.8333, 0.1692], ["C", 0.5, 1.0, 0.1692], ["C", 0.6667, 0.3333, 0.1692], ["C", 0.8333, 0.6667, 0.1692], ["C", 0.8333, 0.1667, 0.1692], ["Si", 1.0, 0.5, 0.2084], ["Si", 0.1667, 0.8333, 0.2084], ["Si", 0.0, 0.0, 0.2084], ["Si", 0.1667, 0.3333, 0.2084], ["Si", 0.3333, 0.6667, 0.2084], ["Si", 0.3333, 0.1667, 0.2084], ["Si", 0.5, 0.5, 0.2084], ["Si", 0.6667, 0.8333, 0.2084], ["Si", 0.5, 1.0, 0.2084], ["Si", 0.6667, 0.3333, 0.2084], ["Si", 0.8333, 0.6667, 0.2084], ["Si", 0.8333, 0.1667, 0.2084], ["C", 0.1667, 0.6667, 0.2215], ["C", 0.3333, 0.0, 0.2215], ["C", 0.1667, 0.1667, 0.2215], ["C", 0.3333, 0.5, 0.2215], ["C", 0.5, 0.8333, 0.2215], ["C", 0.5, 0.3333, 0.2215], ["C", 0.6667, 0.6667, 0.2215], ["C", 0.8333, 0.0, 0.2215], ["C", 0.6667, 0.1667, 0.2215], ["C", 0.8333, 0.5, 0.2215], ["C", 0.0, 0.8333, 0.2215], ["C", 0.0, 0.3333, 0.2215], ["H", 0.1667, 0.6667, 0.2436], ["H", 0.3333, 0.0, 0.2436], ["H", 0.1667, 0.1667, 0.2436], ["H", 0.3333, 0.5, 0.2436], ["H", 0.5, 0.8333, 0.2436], ["H", 0.5, 0.3333, 0.2436], ["H", 0.6667, 0.6667, 0.2436], ["H", 0.8333, 0.0, 0.2436], ["H", 0.6667, 0.1667, 0.2436], ["H", 0.8333, 0.5, 0.2436], ["H", 0.0, 0.8333, 0.2436], ["H", 0.0, 0.3333, 0.2436], ["O", 0.0135, 0.0067, 0.6003], ["O", 0.0341, 0.8295, 0.9199], ["N", 0.9855, 0.3392, 0.9102], ["Sn", 0.4724, 0.341, 0.6294], ["O", 0.3559, 0.7529, 0.8685], ["O", 0.0495, 0.6024, 0.871], ["Nb", 0.911, 0.4472, 0.8901], ["O", 0.5256, 0.8278, 0.9208], ["O", 0.5038, 0.3313, 0.9229], ["Nb", 0.6724, 0.5002, 0.9397], ["O", 0.1625, 0.6657, 0.9199], ["Sn", 0.6709, 0.175, 0.6215], ["O", 0.0238, 0.6925, 0.6476], ["O", 0.1448, 0.8918, 0.8619], ["Nb", 0.4503, 0.9462, 0.7342], ["O", 0.8513, 0.9302, 0.7619], ["O", 0.3337, 0.7792, 0.7926], ["O", 0.1474, 0.3153, 0.5994], ["O", 0.5616, 0.0895, 0.7104], ["Nb", 0.7278, 0.2278, 0.6846], ["O", 0.2841, 0.3338, 0.6487], ["O", 0.6691, 0.8384, 0.5998], ["O", 0.0072, 0.5217, 0.9678], ["O", 0.5436, 0.595, 0.8632], ["N", 0.5283, 0.5929, 0.7067], ["O", 0.5862, 0.3968, 0.8191], ["Nb", 0.838, 0.9908, 0.7997], ["O", 0.6471, 0.6425, 0.9236], ["Nb", 0.3765, 0.5981, 0.8548], ["O", 0.8048, 0.6904, 0.7231], ["N", 0.1669, 0.1789, 0.9149], ["N", 0.6768, 0.0659, 0.6559], ["O", 0.7945, 0.3576, 0.6531], ["O", 0.502, 0.4976, 0.6019], ["O", 0.3477, 0.0591, 0.8093], ["N", 0.9486, 0.9525, 0.8263], ["Nb", 0.5158, 0.7474, 0.6903], ["O", 0.1464, 0.3326, 0.9654], ["Nb", 0.1247, 0.186, 0.6291], ["Nb", 0.1434, 0.0115, 0.9381], ["N", 0.8354, 0.1549, 0.9638], ["N", 0.6723, 0.3433, 0.6026], ["N", 0.0025, 0.5073, 0.604], ["O", 0.3525, 0.6632, 0.9668], ["O", 0.8141, 0.6477, 0.8461], ["N", 0.539, 0.8337, 0.752], ["O", 0.1983, 0.5675, 0.6557], ["O", 0.073, 0.7915, 0.802], ["O", 0.374, 0.5885, 0.8177], ["O", 0.5076, 0.0071, 0.6017], ["Nb", 0.0213, 0.6635, 0.9421], ["O", 0.1401, 0.0264, 0.646], ["O", 0.664, 0.3682, 0.7018], ["O", 0.3622, 0.5061, 0.9165], ["Nb", 0.0112, 0.2223, 0.9354], ["O", 0.3194, 0.6686, 0.6006], ["Nb", 0.1655, 0.6456, 0.6237], ["Sn", 0.828, 0.5215, 0.6261], ["O", 0.2415, 0.4078, 0.8677], ["O", 0.3287, 0.1414, 0.9647], ["O", 0.6561, 0.8359, 0.9657], ["O", 0.4455, 0.3158, 0.871], ["N", 0.8548, 0.694, 0.6036], ["O", 0.6068, 0.651, 0.7706], ["O", 0.5158, 0.5168, 0.9668], ["Nb", 0.484, 0.6634, 0.9398], ["O", 0.502, 0.0541, 0.769], ["O", 0.6526, 0.3377, 0.9661], ["N", 0.3318, 0.997, 0.9149], ["N", 0.2905, 0.5162, 0.7629], ["O", 0.7421, 0.5905, 0.661], ["Nb", 0.2638, 0.9005, 0.7858], ["O", 0.8179, 0.1405, 0.6017], ["N", 0.0186, 0.012, 0.9639], ["O", 0.6347, 0.8726, 0.8095], ["Nb", 0.6939, 0.0102, 0.9384], ["N", 0.1704, 0.8329, 0.6036], ["Sn", 0.5742, 0.1646, 0.8065], ["Nb", 0.7112, 0.9173, 0.635], ["O", 0.883, 0.1701, 0.8016], ["O", 0.8835, 0.2688, 0.7026], ["Nb", 0.3227, 0.3384, 0.8952], ["O", 0.7401, 0.3744, 0.8674], ["Nb", 0.033, 0.8503, 0.6261], ["Sn", 0.2261, 0.8105, 0.8883], ["O", 0.3789, 0.7899, 0.7065], ["O", 0.5099, 0.0133, 0.9654], ["Nb", 0.4951, 0.7296, 0.7853], ["O", 0.6952, 0.8847, 0.7065], ["N", 0.1971, 0.4167, 0.7553], ["O", 0.8466, 0.0385, 0.9175], ["O", 0.1527, 0.8327, 0.9668], ["Nb", 0.9928, 0.8132, 0.8356], ["Nb", 0.4788, 0.1365, 0.9359], ["Nb", 0.6818, 0.5456, 0.696], ["O", 0.5446, 0.7531, 0.6527], ["Nb", 0.7099, 0.7833, 0.7392], ["O", 0.2558, 0.903, 0.7465], ["Nb", 0.6339, 0.4658, 0.8524], ["Sn", 0.1536, 0.3826, 0.6784], ["N", 0.8432, 0.5238, 0.9195], ["O", 0.6407, 0.1389, 0.9196], ["O", 0.3228, 0.1864, 0.6018], ["O", 0.8317, 0.6486, 0.9664], ["O", 0.852, 0.8941, 0.6476], ["O", 0.0042, 0.2139, 0.6519]]}, "definitions": "The barrier for holes is the channel's valence edge less the insulator's, and that for electrons is the insulator's conduction edge less the channel's. By our own rule, the glass's valence edge passes over one filled level for every 20 anions, which in oxides usually puts it 0.2 to 0.7 eV under the highest, and with nitrogen can put it further. Its conduction edge passes over up to as many empty levels that are spread over fewer than ten atoms.", "run_times": ["r²SCAN and HSE06 on the channel's crystal (8 atoms): 8 s on 16 vCPUs (Intel Xeon).", "melt, quench and vibrations of the glass with PET-MAD, 6 runs (102 atoms): 1,849 to 1,999 s each on 4 vCPUs (AMD EPYC).", "r²SCAN relaxation of the glass in the DFT code, 6 runs (102 atoms): 326 to 977 s each on 16 vCPUs (Intel Xeon).", "levels of the glass in the DFT code, once with HSE06 and twice with dielectric-dependent PBE0, 6 runs (102 atoms): 432 to 887 s each on 16 vCPUs (Intel Xeon).", "melt and quench of the insulator on the channel with PET-MAD, 10 runs (274 atoms): 1,316 to 1,963 s each on 16 vCPUs (AMD EPYC).", "r²SCAN relaxation of the stack in the DFT code, 10 runs (370 atoms): 217 to 728 s each on 16 vCPUs (Intel Xeon)."]}